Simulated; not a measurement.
{"property": "formation energy and charge levels of a defect in a 2D semiconductor or insulator", "host": "monolayer MoSe₂ (2H)", "formula": "MoSe2", "defect": "Ti on a site of Mo beside a vacancy on a site of Se", "symbol": "Ti_Mo–v_Se", "series": ["Atoms on a site of Mo, beside a vacancy on a site of Se, in monolayer MoSe₂, with what is put in changing", "Monolayers with Ti on the site of a cation beside a vacancy on the site of an anion, with the host changing"], "method": "Plane-wave PAW DFT in our DFT code, on a free-standing monolayer that repeats only in its plane, with no symmetry and no vibrations. r²SCAN+rVV10 made 73 rough relaxations in a cell of 48 sites at one k-point, from different sites, remade bonds, random moves and net spins, and from the lowest neutral shapes among 120 relaxations in the learned potential PET-MAD and in another. r²SCAN+rVV10 relaxed the lowest few at each charge in the main cell of 108 sites at Γ, and HSE06, which has no dispersion here, relaxed the lowest few of those, and each charge's shape at the next. r²SCAN+rVV10 also tried HSE06's lowest. rev-vdW-DF2 relaxed only r²SCAN+rVV10's lowest, or failing that HSE06's. Each of these three functionals has its own lattice, which is held. Forces were brought under 0.025 eV/Å. The charges from −2 to +2 were tried. The screened hybrid is a single point on HSE06's structure. It is r²SCAN with a share of exact exchange that follows the sheet's calculated screening, from 6% at short range to 100% at long range. Spin–orbit coupling is only in the values that name it, which are single points with any moment along the normal. Each listed charge's lowest state in the main cell was tested by our DFT code's search for lower electronic states. A charged cell is corrected to a lone defect by our own form of the dielectric-slab correction (after Komsa and others, Phys. Rev. X 4, 031044), with r²SCAN+rVV10's static polarisabilities and the far atoms' potentials.", "lab_check_and_known_error": "This kind missed its lab check for levels, sites and ionisation energies, and passed it for the type of doping. The levels were measured by tunnelling in Mo and W dichalcogenides on substrates, while these sheets are free, and are themselves uncertain by 0.1 to 0.35 eV. With spin–orbit shifts added, HSE06's one-electron levels missed 21 measured depths by 0.30 eV on average (14% of the gap, against a mark of 10%), mostly by being shallower, and ordered 87% of clearly different pairs rightly. Its charge transition levels missed 12 by 0.29 eV (15%), the screened hybrid's by 0.27 (14%), and both ordered only 55% rightly. HSE06 had the measured type of doping in 24 of 26 cases, and the site, shape or spin in 10 of 14, some of them measured on thicker crystals, and two hosts' ionisation energies missed by 3% on average. Before doubtful measurements were set aside those were 25 of 29, 10 of 15 and, for three hosts, 6%. No formation energy was checked against a measurement. In r²SCAN+rVV10, and mostly in Mo and W dichalcogenides, a cell about twice as large moved formation energies and levels by 0.02 eV on average (under 1% of the mean energy or gap), though a shallow carrier's can move by 0.2. In that functional VASP repeated 49 formation energies to 0.02 eV on average (0.7% of their mean size), and 99 levels to under 0.01 eV (0.3% of the gap). In 59 cases from across this kind, a search with three times the starts found an HSE06 state that was over 0.1 eV lower (4% of a typical gap) at 10 of 195 charges, by up to 0.85 eV, though at none in a Mo or W dichalcogenide.", "definitions": "A defect counts as named while its guests stay near their sites and no other atom leaves its own by most of a bond. Other defects of the same atoms, such as swaps, weren't searched in full. Charge transition levels are thermodynamic, between the lowest shapes and spins found at each charge, and include the weakly screened energy of charging a sheet in vacuum. Of the band gaps, only the screened hybrid's and G₀W₀'s have that energy too, so a level just beyond another method's edge (a negative depth) can be inside a free sheet's gap. The screened hybrid's depths can be a few tenths of an eV too large, as its gap is mostly wider than G₀W₀'s and lacks spin–orbit coupling. A substrate or a dielectric would narrow the gap, and make donors and acceptors shallower. A carrier spreads over the cell if its mean weight on the outer half of the atoms is over 60% of that on all. A charge that is only such a carrier isn't counted, and a method that doesn't hold a charge has no value for its levels. A defect that is positive at mid-gap acts as a donor, and one that is negative as an acceptor, while a neutral one may still be a deep trap. There two charges are given where a level lies within 0.1 eV, and a neutral defect's spread carrier counts as given up. The screening length is 2π times the in-plane polarisability. One-electron levels are Kohn–Sham eigenvalues above that method's valence band, aligned by the far atoms with no charge correction. They're among the ten bands on either side of the last filled one, less those that spread over the cell. Without spin or spin–orbit coupling each holds two electrons. HSE06's solid reservoirs have r²SCAN+rVV10's cells, which are scaled to its own minimum unless they hold layers, chains or molecules. In a limit that is rich in one of the host's elements, the monolayer sets the other's, and no further compound is considered. A method in which the monolayer is unstable against its elements has no such limits. Heights count from the bent sheet, and nearest atoms are in Å from the defect's middle, with z along the normal. Moments are Hirshfeld's. A small v is a vacancy.", "notes": ["Ti_Mo–v_Se(+1) has another spin within 0.05 eV in HSE06, so its spin is undecided.", "Ti_Mo–v_Se(0) is counted, in r²SCAN+rVV10 and the runs that start from it, with a net spin of 0 μB.", "Ti_Mo–v_Se(0) has another spin within 0.05 eV in HSE06, so its spin is undecided.", "In r²SCAN+rVV10 the level to the charge +2 lies well inside the valence band, and isn't listed."], "host_values": {"lattice_constants_Å": {"HSE06": [3.281], "r²SCAN+rVV10": [3.304], "rev-vdW-DF2": [3.304]}, "bonds_in_HSE06_Å": {"Mo–Se": [2.51]}, "band_gap_eV": {"HSE06": 1.98, "screened hybrid": 2.44, "r²SCAN+rVV10": 1.57, "rev-vdW-DF2": 1.49, "r²SCAN+rVV10 with spin–orbit coupling": 1.46, "G₀W₀ from r²SCAN, on HSE06's structure": 2.18}, "valence_band_from_the_vacuum_eV": {"HSE06": -5.72, "screened hybrid": -5.99, "r²SCAN+rVV10": -5.58, "rev-vdW-DF2": -5.53, "r²SCAN+rVV10 with spin–orbit coupling": -5.48}, "static_screening_length_in_r²SCAN+rVV10_Å": 49.5, "carriers_trapped_by_the_perfect_sheet": {"about": "In the same cells and methods, the sheet with no defect was searched for a pair of holes or of electrons that traps itself, from joined atoms and broken bonds, and in HSE06 for a single carrier, from a few distortions. A positive depth means that they are lower trapped than in the band, and a negative one that the state is metastable. No barrier to trapping was calculated, and none of this was checked against a measurement.", "states": [{"carriers": "an electron", "structure_in_HSE06": "No bond is made or broken. The largest moment is 0.53 μB, on Mo.", "transition": "(0/-1)", "below_the_conduction_band_eV": {"HSE06": -0.29, "screened hybrid": -0.07}}]}, "formation_energy_eV_per_formula_unit": {"HSE06": -2.31, "r²SCAN+rVV10": -2.05, "rev-vdW-DF2": -1.85}}, "formation_energy_when_neutral_eV": {"caution": "Some of these results are doubtful; see the notes after them.", "from hcp Ti, bcc Mo and solid Se (P3_121)": {"HSE06": 2.17, "r²SCAN+rVV10": 2.1, "rev-vdW-DF2": 2.13}, "on the two limits": "They are lower bounds, since a guest's own compounds with the host's elements may form first, which can raise them by several eV.", "Mo-rich, with Ti from hcp Ti": {"HSE06": 1.01, "r²SCAN+rVV10": 1.07, "rev-vdW-DF2": 1.2}, "Se-rich, with Ti from hcp Ti": {"HSE06": -0.14, "r²SCAN+rVV10": 0.05, "rev-vdW-DF2": 0.28}, "notes_on_the_results": {"caution": ["At the charge 0, r²SCAN+rVV10 has another shape or spin than HSE06, and rev-vdW-DF2 starts from that."]}}, "energy_to_part_it_into_its_two_neutral_defects_eV": {"HSE06": 0.39, "r²SCAN+rVV10": 0.33, "rev-vdW-DF2": 0.31}, "charge_with_the_Fermi_level_at_mid_gap": {"HSE06": "-1", "screened hybrid": "-1", "r²SCAN+rVV10": "-1", "rev-vdW-DF2": "-1"}, "charges_stable_within_the_gap": {"HSE06": [0, -1, -2], "screened hybrid": [1, 0, -1, -2]}, "charge_transition_levels": [{"transition": "(+1/0)", "caution": "Some of these results are doubtful; see the notes after them.", "from_the_vacuum_eV": {"HSE06": -5.73, "screened hybrid": -5.76, "r²SCAN+rVV10": -5.7, "rev-vdW-DF2": -5.69, "r²SCAN+rVV10 with spin–orbit coupling": -5.67}, "above_the_valence_band_eV": {"HSE06": -0.01, "screened hybrid": 0.23, "r²SCAN+rVV10": -0.12, "rev-vdW-DF2": -0.16, "r²SCAN+rVV10 with spin–orbit coupling": -0.19}, "below_the_conduction_band_eV": {"HSE06": 1.99, "screened hybrid": 2.21, "r²SCAN+rVV10": 1.69, "rev-vdW-DF2": 1.65, "r²SCAN+rVV10 with spin–orbit coupling": 1.65}, "notes_on_the_results": {"caution": ["At the charge 0, r²SCAN+rVV10 has another shape or spin than HSE06, and rev-vdW-DF2 starts from that."]}}, {"transition": "(0/-1)", "caution": "Some of these results are doubtful; see the notes after them.", "from_the_vacuum_eV": {"HSE06": -4.92, "screened hybrid": -4.94, "r²SCAN+rVV10": -4.93, "rev-vdW-DF2": -4.94, "r²SCAN+rVV10 with spin–orbit coupling": -4.92}, "above_the_valence_band_eV": {"HSE06": 0.8, "screened hybrid": 1.04, "r²SCAN+rVV10": 0.65, "rev-vdW-DF2": 0.59, "r²SCAN+rVV10 with spin–orbit coupling": 0.56}, "below_the_conduction_band_eV": {"HSE06": 1.17, "screened hybrid": 1.39, "r²SCAN+rVV10": 0.92, "rev-vdW-DF2": 0.9, "r²SCAN+rVV10 with spin–orbit coupling": 0.9}, "notes_on_the_results": {"caution": ["At the charge 0, r²SCAN+rVV10 has another shape or spin than HSE06, and rev-vdW-DF2 starts from that."]}}, {"transition": "(-1/-2)", "from_the_vacuum_eV": {"HSE06": -3.99, "screened hybrid": -4.04, "r²SCAN+rVV10": -4.03, "rev-vdW-DF2": -4.12, "r²SCAN+rVV10 with spin–orbit coupling": -4.03}, "above_the_valence_band_eV": {"HSE06": 1.73, "screened hybrid": 1.94, "r²SCAN+rVV10": 1.55, "rev-vdW-DF2": 1.42, "r²SCAN+rVV10 with spin–orbit coupling": 1.45}, "below_the_conduction_band_eV": {"HSE06": 0.25, "screened hybrid": 0.49, "r²SCAN+rVV10": 0.02, "rev-vdW-DF2": 0.08, "r²SCAN+rVV10 with spin–orbit coupling": 0.01}}], "agreement_of_the_methods": "HSE06, r²SCAN+rVV10 and rev-vdW-DF2 agree on the sign of the formation energy from the elements, and span 0.07 eV, or 3% of the largest. HSE06, screened hybrid, r²SCAN+rVV10 and rev-vdW-DF2 agree on its charge at mid-gap. From the vacuum, the 4 functionals' (+1/0) levels span 0.07 eV, or 4% of HSE06's gap. From the vacuum, the 4 functionals' (0/-1) levels span 0.02 eV, or 1% of HSE06's gap. From the vacuum, the 4 functionals' (-1/-2) levels span 0.13 eV, or 7% of HSE06's gap.", "states": [{"charge": 1, "method": "HSE06", "net_spin_μB": 1, "structure": "One Ti lies 0.18 Å along the normal and 0.33 Å sideways from a site of Mo, with 5 Se at 2.41, 2.46 (×2), 2.49 and 2.53 Å and 6 Mo at 2.99, 3.08, 3.21, 3.43, 3.62 and 3.76 Å. A site of Se is empty, and around it Mo–Mo is 3.44 Å, against 3.28 Å in the perfect sheet. The two sites are 2.52 Å apart.", "largest_moments_μB": ["Mo 0.67", "Mo -0.07"], "Bader_charges_e": ["Ti +1.59"], "one_electron_levels_in_the_gap_eV": {"HSE06": ["0.75: up, empty, 54% on Mo, 36% on Se, 10% on Ti", "1.26: up, empty, 65% on Mo, 26% on Se, 9% on Ti", "1.73: up, empty, 54% on Mo, 31% on Se, 14% on Ti", "0.60: down, empty, 60% on Mo, 32% on Se, 8% on Ti", "0.94: down, empty, 54% on Mo, 35% on Se, 11% on Ti", "1.52: down, empty, 70% on Mo, 27% on Se", "1.87: down, empty, 49% on Mo, 28% on Se, 24% on Ti"], "r²SCAN+rVV10 with spin–orbit coupling": ["0.15: empty", "0.43 (×2): empty", "0.87 (×2): empty", "1.21: empty", "1.29: empty"]}, "charge_correction_eV": 0.72, "nearest_atoms": ["Ti 0.04 -1.11 -0.24", "Se -0.05 1.06 -1.41", "Se -1.67 -1.68 1.53", "Se 1.69 -1.83 -1.85", "Se 1.57 -1.70 1.58", "Se -1.77 -1.81 -1.79", "Mo 1.68 2.12 -0.08", "Mo -1.76 2.19 -0.12", "Mo 1.60 -3.65 -0.06", "Mo -1.68 -3.66 -0.06", "Mo 3.23 -0.75 -0.09", "Se -3.28 1.11 1.57", "Se 1.59 3.92 1.63", "Se 3.22 1.11 1.60", "Se -1.67 3.94 1.65", "Mo -3.37 -0.81 -0.09", "Se -0.04 -4.62 -1.69"], "next_states_found": [{"higher_by_eV": {"HSE06": 0.02}, "net_spin_μB": 3, "structure": "One Ti lies 0.15 Å along the normal and 0.18 Å sideways from a site of Mo, with 5 Se at 2.46 (×2) and 2.50 (×3) Å and 6 Mo at 3.14 (×2), 3.32 (×2) and 3.54 (×2) Å. A site of Se is empty, and around it Mo–Mo is 3.31 Å, against 3.28 Å in the perfect sheet. The two sites are 2.52 Å apart."}, {"higher_by_eV": {"HSE06": 0.05}, "net_spin_μB": 1, "structure": "One Ti lies 0.16 Å along the normal and 0.22 Å sideways from a site of Mo, with 5 Se at 2.46 (×2) and 2.50 (×3) Å and 6 Mo at 3.11 (×2), 3.31, 3.33 and 3.58 (×2) Å. A site of Se is empty, and around it Mo–Mo is 3.34 Å, against 3.28 Å in the perfect sheet. The two sites are 2.52 Å apart."}]}, {"charge": 0, "method": "HSE06", "net_spin_μB": 2, "structure": "One Ti lies 0.13 Å along the normal and 0.15 Å sideways from a site of Mo, with 5 Se at 2.44, 2.47, 2.50 (×2) and 2.53 Å and 6 Mo at 3.14, 3.21 (×2), 3.38, 3.42 and 3.52 Å. A site of Se is empty, and around it Mo–Mo is 3.31 Å, against 3.28 Å in the perfect sheet. The two sites are 2.52 Å apart.", "largest_moments_μB": ["Mo 1.01", "Ti 0.29", "Mo 0.19", "Mo 0.18", "Se 0.10", "Mo 0.07"], "Bader_charges_e": ["Ti +1.58"], "one_electron_levels_in_the_gap_eV": {"HSE06": ["0.07: up, filled, 68% on Mo, 27% on Se, 5% on Ti", "1.26: up, empty, 67% on Mo, 26% on Se, 7% on Ti", "1.78: up, empty, 55% on Mo, 32% on Se, 13% on Ti", "0.81: down, empty, 60% on Mo, 29% on Se, 10% on Ti", "1.10: down, empty, 57% on Mo, 30% on Se, 13% on Ti", "1.86: down, empty, 74% on Mo, 23% on Se"], "r²SCAN+rVV10 with spin–orbit coupling": ["0.09 (×2): filled", "0.48 (×2): empty", "0.94 (×2): empty", "1.40 (×2): empty"]}, "nearest_atoms": ["Ti 0.03 -1.02 -0.19", "Se -1.65 -1.78 1.55", "Se 1.57 -1.77 1.59", "Se 1.65 -1.88 -1.79", "Se -0.03 1.00 -1.65", "Se -1.72 -1.87 -1.75", "Mo 1.63 2.00 -0.10", "Mo -1.68 2.06 -0.13", "Mo 1.61 -3.73 -0.04", "Se -3.23 1.01 1.57", "Mo -1.67 -3.74 -0.05", "Mo 3.24 -0.84 -0.07", "Se 3.19 1.03 1.59", "Se 1.58 3.81 1.61", "Se -1.63 3.82 1.62", "Mo -3.34 -0.89 -0.07"], "next_states_found": [{"higher_by_eV": {"HSE06": 0.03}, "net_spin_μB": 0, "structure": "One Ti lies 0.15 Å along the normal and 0.29 Å sideways from a site of Mo, with 5 Se at 2.44, 2.46 (×2) and 2.48 (×2) Å and 6 Mo at 3.08 (×2), 3.31 (×2) and 3.63 (×2) Å. A site of Se is empty, and around it Mo–Mo is 3.44 Å, against 3.28 Å in the perfect sheet. The two sites are 2.51 Å apart."}, {"higher_by_eV": {"HSE06": 0.3}, "net_spin_μB": 4, "structure": "One Ti lies 0.11 Å along the normal and 0.13 Å sideways from a site of Mo, with 5 Se at 2.47 (×2) and 2.50 (×3) Å and 6 Mo at 3.18 (×2), 3.33 (×2) and 3.53 (×2) Å. A site of Se is empty, and around it Mo–Mo is 3.48 Å, against 3.28 Å in the perfect sheet. The two sites are 2.51 Å apart."}]}, {"charge": -1, "method": "HSE06", "net_spin_μB": 1, "structure": "One Ti lies 0.11 Å along the normal and 0.10 Å sideways from a site of Mo, with 5 Se at 2.48 (×3) and 2.50 (×2) Å and 6 Mo at 3.22 (×2), 3.28 (×2) and 3.39 (×2) Å. A site of Se is empty, and around it Mo–Mo is 3.28 Å, against 3.28 Å in the perfect sheet. The two sites are 2.52 Å apart.", "largest_moments_μB": ["Mo 0.38", "Mo 0.38", "Ti 0.20", "Se 0.09"], "Bader_charges_e": ["Ti +1.57"], "one_electron_levels_in_the_gap_eV": {"HSE06": ["0.06: up, filled, 61% on Mo, 29% on Se, 10% on Ti", "0.12: up, filled, 56% on Mo, 29% on Se, 14% on Ti", "0.21: up, filled, 63% on Mo, 29% on Se, 8% on Ti", "1.49: up, empty, 71% on Mo, 26% on Se", "0.14: down, filled, 58% on Mo, 30% on Se, 12% on Ti", "0.25: down, filled, 62% on Mo, 30% on Se, 9% on Ti", "1.17: down, empty, 58% on Mo, 29% on Se, 13% on Ti", "1.92: down, empty, 77% on Mo, 20% on Se"], "r²SCAN+rVV10 with spin–orbit coupling": ["0.11 (×2): filled", "0.16: filled", "0.20: filled", "0.63: empty", "1.05: empty", "1.35: empty"]}, "charge_correction_eV": 0.72, "nearest_atoms": ["Ti 0.00 -1.00 -0.17", "Se -1.61 -1.79 1.57", "Se 1.61 -1.79 1.57", "Se 1.67 -1.89 -1.76", "Se -1.67 -1.89 -1.76", "Se 0.00 0.97 -1.68", "Mo 1.64 1.97 -0.12", "Mo -1.64 1.97 -0.12", "Se 3.20 1.00 1.59", "Se -3.20 1.00 1.58", "Se -1.60 3.78 1.60", "Se 1.60 3.78 1.60", "Mo 1.67 -3.75 -0.04", "Mo -1.67 -3.75 -0.04", "Mo -3.28 -0.86 -0.07", "Mo 3.28 -0.86 -0.07"], "next_states_found": [{"higher_by_eV": {"HSE06": 0.31}, "net_spin_μB": 3, "structure": "One Ti lies 0.10 Å along the normal and 0.13 Å sideways from a site of Mo, with 5 Se at 2.44, 2.47, 2.49, 2.51 and 2.54 Å and 6 Mo at 3.18, 3.21, 3.26, 3.40 (×2) and 3.53 Å. A site of Se is empty, and around it Mo–Mo is 3.47 Å, against 3.28 Å in the perfect sheet. The two sites are 2.51 Å apart."}]}, {"charge": -2, "method": "HSE06", "net_spin_μB": 0, "structure": "One Ti lies 0.09 Å along the normal and 0.05 Å sideways from a site of Mo, with 5 Se at 2.50 (×3) and 2.52 (×2) Å and 6 Mo at 3.20 (×2), 3.27 (×2) and 3.33 (×2) Å. A site of Se is empty, and around it Mo–Mo is 3.10 Å, against 3.28 Å in the perfect sheet. The two sites are 2.51 Å apart.", "Bader_charges_e": ["Ti +1.55"], "one_electron_levels_in_the_gap_eV": {"HSE06": ["0.14: filled, 69% on Mo, 26% on Se", "0.30: filled, 60% on Mo, 30% on Se, 10% on Ti", "0.33: filled, 59% on Mo, 29% on Se, 12% on Ti", "0.36: filled, 52% on Mo, 30% on Se, 18% on Ti"], "r²SCAN+rVV10 with spin–orbit coupling": ["0.09 (×2): filled", "0.23 (×2): filled", "0.30 (×2): filled", "0.34 (×2): filled"]}, "charge_correction_eV": 2.92, "nearest_atoms": ["Ti 0.00 -0.92 -0.16", "Se 1.59 -1.85 1.56", "Se -1.59 -1.85 1.56", "Se 0.00 0.91 -1.84", "Se -1.64 -1.94 -1.74", "Se 1.65 -1.94 -1.74", "Mo 1.55 1.87 -0.14", "Mo -1.55 1.87 -0.15", "Se -3.14 0.94 1.56", "Se 3.14 0.94 1.57", "Se -1.57 3.69 1.58", "Se 1.57 3.69 1.58", "Mo -3.27 -0.94 -0.07", "Mo 3.27 -0.94 -0.07", "Mo 1.65 -3.82 -0.04", "Mo -1.65 -3.82 -0.04"]}], "run_times": ["r²SCAN+rVV10 single point in our DFT code (48 atoms): 16 s on 4 vCPUs (AMD EPYC).", "r²SCAN+rVV10 rough relaxations of the search, up to eight in turn, in our DFT code, 18 runs (47 atoms): 54 to 1,778 s each on 4 vCPUs (AMD EPYC, Intel Xeon).", "relaxations with a learned potential, and not DFT (47 atoms): 6 s on one shared H100.", "relaxations with the learned potential PET-MAD, and not DFT (47 atoms): 164 s on 16 vCPUs (AMD EPYC).", "r²SCAN+rVV10 single point in our DFT code, 6 runs (107 to 108 atoms): 37 to 99 s each on 16 vCPUs (AMD EPYC, Intel Xeon).", "r²SCAN+rVV10 relaxation in our DFT code, 14 runs (107 atoms): 57 to 320 s each on 16 vCPUs (AMD EPYC, Intel Xeon).", "HSE06 single point in our DFT code (108 atoms): 18 s on one H200.", "HSE06 relaxation in our DFT code, 11 runs (107 atoms): 11 to 53 s each on one H200.", "HSE06 search for a lower electronic state in our DFT code, 4 runs (107 atoms): 44 to 103 s each on one H200.", "r²SCAN+rVV10 search for a lower electronic state in our DFT code, 5 runs (107 atoms): 266 to 597 s each on 16 vCPUs (AMD EPYC, Intel Xeon).", "screened hybrid single point in our DFT code (108 atoms): 23 s on one H200.", "screened hybrid single point with a search for a lower electronic state in our DFT code, 4 runs (107 atoms): 43 to 119 s each on one H200.", "rev-vdW-DF2 single point in our DFT code (108 atoms): 30 s on 16 vCPUs (AMD EPYC).", "rev-vdW-DF2 relaxation with a search for a lower electronic state in our DFT code, 4 runs (107 atoms): 63 to 376 s each on 16 vCPUs (AMD EPYC, Intel Xeon).", "r²SCAN+rVV10 spin–orbit single point in our DFT code (108 atoms): 14 s on one H200.", "r²SCAN+rVV10 spin–orbit single point with a search for a lower electronic state in our DFT code, 4 runs (107 atoms): 18 to 42 s each on one H200.", "HSE06 search for a lower electronic state in our DFT code (107 atoms): 123 s on one H100."]}